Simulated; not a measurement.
{"material": "amorphous Sb₅₄Se₄₆", "family": "infrared chalcogenide glasses", "design": {"base": "Se", "second": "Sb", "second_percent": 54, "third": null, "third_percent": 0, "fourth": null, "fourth_percent": 0}, "nominal_atomic_percent": {"Sb": 54.0, "Se": 46.0}, "method": "One cell of this glass, which learned potentials quenched from the melt and DFT then relaxed. One cell's values scatter about the glass's. The melts were cooled under a load, which was chosen to bring six trial glasses near their measured densities. So fast a quench leaves more disorder than a real glass has, and the composition may really crystallise or unmix. VASP then calculated the cells in r²SCAN+rVV10 at one k-point, without spin. A cell counts as relaxed if no force is over 0.15 eV/Å. A learned potential proposes how the ions follow a strain or a field, and directions in which it slides are pinned. That can leave one cell's modulus a fifth too high. The moduli are Voigt's averages, an upper bound. Neighbours are counted within 0.4 Å of the sum of their covalent radii but not across four-membered rings, and their means are over the atoms. The mean bond length averages each kind of bond's median. The formation energy is from the elements' crystals and molecules, whose runs had their own cutoff and k-meshes, with no correction. The electrons' responses are plain r²SCAN's. The spectrum is of independent electrons on a finer mesh, with the empty bands raised by HSE06's shift. Tauc's line is fitted where α is 100,000 to 400,000 per cm. The index is at 1550 nm, from that spectrum alone. The index leaves out the defects' absorption, below the Tauc gap or under 0.25 eV in r²SCAN. A nearly gapless cell's index can be a fifth from the others'.", "check_against_measurements": {"summary": "Against measurements on chalcogenide films and glasses, this method's mean error, and its root-mean-square error in a change, were: density 3% low and 4% (32 cases, and 1 with no value); Young's modulus 14% low and 20% (32 cases); index 7% high and 11% (18 cases); dielectric constant κ 4% high and 24% (8 cases, and 2 with no value); Tauc gap 22% low and 29% (27 cases). Over amorphous materials of all sorts, they were 1% high and 2% for 50 bond lengths, and 1% high and 13% for 53 coordination numbers. Between like materials the Tauc gap did no better than predicting no change. There were too few cases to judge dielectric constant κ. No formation energy or thermal conductivity was compared.", "properties": {"density": {"bar": "met", "least_change_taken_as_resolved": "10%"}, "Young's modulus": {"bar": "missed, with an error in a change of 20%, against a bar of 13% and 44% for predicting no change", "least_change_taken_as_resolved": "22%"}, "refractive index": {"bar": "missed, with an error in a change of 11%, against a bar of 3.5% and 22% for predicting no change", "least_change_taken_as_resolved": "13%"}, "mean bond length": {"bar": "missed, with an error in a change of 2.7% among films, against a bar of 2% and 22% for predicting no change", "least_change_taken_as_resolved": "4%"}, "mean coordination number": {"bar": "missed, with an error in a change of 13% (15% among films), against a bar of 10% and 69% for predicting no change", "least_change_taken_as_resolved": "17%"}}, "failed": {"Tauc gap, between like materials": "an error in a change of 29%, against a bar of 9% and 24% for predicting no change"}}, "atoms_in_the_cell": {"Sb": 54, "Se": 46}, "density_g_per_cm3": 5.588, "youngs_modulus_gpa": 27.701, "mean_coordination": 2.74, "mean_bond_length_angstrom": 2.729, "formation_energy_ev_per_atom": -0.113, "refractive_index": 4.206, "bulk_modulus_gpa": 21.328, "shear_modulus_gpa": 10.791, "hse06_gap_between_levels_at_gamma_ev": 0.552, "failures": ["It gave no response to a field. The electrons didn't reach self-consistency."], "structure_from_the_learned_potential": {"cubic_cell_side_angstrom": 14.289, "positions_angstrom": {"Sb": [[11.382, 1.226, 8.725], [10.79, 9.129, 8.795], [10.046, 12.897, 5.815], [9.008, 8.333, 0.852], [3.36, 8.548, 8.746], [3.323, 8.786, 11.76], [6.671, 12.493, 7.713], [12.328, 7.202, 6.194], [0.4, 7.778, 4.629], [3.232, 13.893, 5.306], [8.73, 2.267, 11.377], [5.836, 14.179, 4.178], [0.03, 12.185, 5.392], [12.892, 4.167, 11.086], [4.062, 5.709, 9.303], [2.502, 3.571, 10.907], [14.015, 12.145, 0.906], [6.152, 11.211, 5.087], [11.09, 10.837, 3.101], [1.786, 1.736, 4.116], [0.672, 11.304, 8.089], [3.18, 3.848, 5.526], [3.401, 1.724, 1.696], [8.768, 2.87, 3.178], [13.716, 6.408, 2.22], [10.77, 0.225, 1.154], [5.381, 1.212, 13.298], [9.001, 9.72, 11.058], [3.686, 6.186, 3.146], [9.657, 3.531, 5.83], [0.989, 7.068, 12.271], [13.748, 3.132, 6.098], [6.331, 8.314, 6.018], [6.264, 9.794, 2.167], [6.616, 4.616, 8.536], [3.327, 10.749, 5.355], [10.017, 7.528, 4.51], [13.742, 9.073, 10.872], [7.172, 11.541, 13.26], [7.063, 4.773, 13.514], [10.424, 7.754, 12.637], [1.14, 3.031, 0.34], [7.559, 7.112, 9.695], [5.089, 4.064, 1.848], [10.691, 3.941, 14.063], [5.987, 14.094, 10.823], [3.382, 12.324, 13.813], [7.228, 5.288, 5.799], [11.943, 4.826, 4.559], [0.119, 13.201, 11.228], [10.861, 11.673, 12.315], [3.027, 0.246, 8.071], [6.095, 2.992, 4.276], [3.335, 7.844, 0.775]], "Se": [[2.812, 4.569, 13.362], [7.137, 0.427, 6.389], [1.28, 4.603, 2.502], [5.678, 3.171, 11.514], [13.311, 13.968, 13.498], [5.822, 12.956, 0.739], [8.493, 13.853, 11.528], [11.796, 2.65, 1.759], [1.057, 5.158, 6.402], [11.341, 0.882, 6.098], [8.998, 0.292, 3.094], [6.228, 7.352, 3.111], [12.295, 3.637, 8.251], [8.896, 5.708, 1.259], [11.338, 8.294, 2.252], [1.14, 11.097, 12.384], [12.945, 5.313, 13.555], [0.788, 8.265, 0.711], [7.972, 2.436, 0.004], [12.199, 12.215, 10.16], [3.647, 10.029, 2.159], [3.326, 11.349, 7.993], [5.356, 11.635, 11.37], [9.124, 9.98, 4.691], [3.725, 8.032, 5.898], [0.062, 10.205, 3.628], [6.32, 9.078, 13.853], [9.673, 11.561, 1.086], [8.948, 2.117, 8.709], [1.989, 13.186, 1.662], [0.698, 8.6, 8.142], [9.203, 12.159, 8.173], [12.104, 11.401, 6.497], [3.7, 2.76, 7.815], [12.041, 7.209, 10.062], [0.491, 0.128, 7.8], [11.26, 1.927, 12.009], [6.161, 9.178, 8.579], [8.956, 5.252, 11.668], [2.951, 0.25, 12.433], [9.323, 7.286, 7.676], [5.062, 6.795, 11.478], [0.239, 2.227, 11.533], [12.723, 13.677, 2.701], [12.333, 9.629, 13.211], [0.825, 5.48, 10.037]]}}, "structure_relaxed_by_dft": {"cubic_cell_side_angstrom": 14.476, "positions_angstrom": {"Sb": [[11.672, 1.216, 8.851], [10.875, 9.168, 8.935], [10.235, 12.988, 6.018], [9.075, 8.404, 0.807], [3.472, 8.551, 8.758], [3.342, 8.822, 11.9], [6.785, 12.626, 7.853], [12.55, 7.36, 6.182], [0.437, 7.974, 4.643], [3.318, 14.192, 5.29], [8.896, 2.264, 11.552], [6.024, 14.44, 4.347], [14.442, 12.271, 5.521], [12.955, 4.153, 11.375], [4.11, 5.73, 9.477], [2.331, 3.616, 10.97], [14.188, 12.368, 0.958], [6.196, 11.397, 5.088], [11.181, 11.069, 3.195], [1.823, 1.785, 3.996], [0.709, 11.43, 8.231], [3.142, 3.938, 5.464], [3.412, 1.878, 1.571], [8.979, 3.003, 3.371], [13.916, 6.639, 2.238], [10.895, 0.243, 1.296], [5.467, 0.992, 13.293], [9.174, 9.753, 11.253], [3.83, 6.369, 3.122], [9.773, 3.897, 6.059], [0.951, 7.08, 12.397], [13.793, 3.199, 6.027], [6.461, 8.465, 5.923], [6.261, 10.072, 2.139], [6.64, 4.642, 8.628], [3.355, 11.067, 5.511], [10.201, 7.692, 4.485], [13.963, 9.14, 10.945], [7.292, 11.517, 13.415], [6.996, 4.732, 13.556], [10.628, 7.802, 12.848], [1.054, 3.224, 0.277], [7.678, 7.154, 9.731], [5.19, 4.149, 1.876], [10.612, 4.081, 14.357], [6.395, 14.05, 10.865], [3.392, 12.394, 13.977], [7.156, 5.361, 5.875], [12.035, 5.013, 4.565], [0.033, 13.378, 11.521], [10.996, 11.756, 12.444], [3.164, 0.301, 8.106], [6.174, 3.054, 4.336], [3.301, 8.018, 0.692]], "Se": [[2.834, 4.566, 13.4], [7.18, 0.431, 6.64], [1.34, 4.844, 2.395], [5.699, 3.124, 11.724], [13.364, 14.177, 13.747], [5.944, 12.983, 0.686], [8.767, 13.877, 11.898], [11.737, 2.803, 1.922], [0.988, 5.171, 6.35], [11.566, 0.756, 6.277], [9.163, 0.418, 3.303], [6.303, 7.582, 3.129], [12.609, 3.615, 8.31], [8.877, 5.859, 1.32], [11.473, 8.525, 2.284], [1.077, 11.29, 12.689], [13.223, 5.325, 13.707], [0.761, 8.452, 0.704], [8.166, 2.578, 0.042], [12.393, 12.318, 10.341], [3.641, 10.177, 2.098], [3.367, 11.522, 8.126], [5.539, 11.663, 11.475], [9.213, 10.098, 4.781], [3.801, 8.205, 5.974], [0.038, 10.395, 3.659], [6.385, 9.038, 14.077], [9.834, 11.911, 1.212], [9.222, 2.037, 8.927], [2.038, 13.381, 1.61], [0.796, 8.701, 8.233], [9.296, 12.314, 8.385], [12.25, 11.382, 6.597], [3.749, 2.844, 7.732], [12.242, 7.321, 10.155], [0.638, 0.075, 8.013], [11.351, 1.996, 12.391], [6.283, 9.153, 8.574], [8.967, 5.141, 11.789], [3.069, 0.152, 12.571], [9.52, 7.205, 7.837], [5.167, 6.941, 11.561], [0.2, 2.243, 11.797], [12.915, 13.921, 2.783], [12.478, 9.641, 13.337], [0.717, 5.545, 10.179]]}}, "run_times": ["melt and quench on a learned NEP in LAMMPS, and an anneal on PET-MAD-S 1.6, 6 runs (100 atoms): 1,095 to 1,286 s each on 4 vCPUs (AMD EPYC).", "r²SCAN+rVV10 relaxation in VASP, 6 runs (100 atoms): 330 to 2,841 s each on 16 vCPUs (AMD EPYC, Intel Xeon).", "r²SCAN response to a field in VASP, with no result, 2 runs: 4,171 to 6,886 s each on 16 vCPUs (AMD EPYC, Intel Xeon).", "r²SCAN+rVV10 elastic constants in VASP, 6 runs (100 atoms): 810 to 1,522 s each on 16 vCPUs (AMD EPYC, Intel Xeon).", "HSE06 levels in VASP, 4 runs (100 atoms): 167 to 272 s each on 16 vCPUs (AMD EPYC, Intel Xeon).", "r²SCAN optical spectrum in VASP, 4 runs (100 atoms): 424 to 766 s each on 16 vCPUs (AMD EPYC, Intel Xeon).", "r²SCAN response to a field in VASP, 2 runs (100 atoms): 2,387 to 7,623 s each on 16 vCPUs (AMD EPYC, Intel Xeon).", "r²SCAN+rVV10 force constants in VASP, 2 runs (100 atoms): 392 to 606 s each on 16 vCPUs (AMD EPYC)."]}